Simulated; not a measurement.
{"material": "Li on H-terminated diamond(001)", "family": "contacts to diamond", "design": {"semiconductor": "diamond", "face": "(001)", "contact": "Li", "termination": "H"}, "name": "Li on H-terminated diamond(001)", "semiconductor": "diamond", "semiconductor_face": "(001)", "contact": "Li", "contact_structure": "bcc", "contact_space_group": "Im-3m", "spin": "none, so any magnetic order is left out", "terminating_element": "H", "segregated_element": null, "method": "Periodic cells of alternating semiconductor and contact, each with two interfaces and its own orientation of the contact, which takes the strain. The learned potential PET-MAD chose each cell's endings and arrangement. Our DFT code then relaxed all but the semiconductor's middle in r²SCAN (PAW, 480 eV). A barrier joins r²SCAN's Fermi level to the bulk's HSE06 band edges through the electrostatic potential in that middle, with spin–orbit coupling in the valence edge. It and the interface energy are means of the cell's two interfaces. The interface energy is against the bulk semiconductor and the strained contact, whose strain energy is the learned potential's, at the chemical potentials given, which are in the middle of any range that is left free, and against the pure element for any added atoms. That with no reservoir has each cell at the potentials that favour it least, of those that the two crystals allow. A relaxation has settled once its forces are under 0.12 eV/Å and the next step promises under 0.03 eV, or once they are under 0.35 eV/Å and two steps have gained under 0.03 eV.", "check_against_measurements": {"summary": "This method failed its comparison with measurements on such contacts. Against published hole barriers of 38 contacts on bare or terminated diamond, it was 0.62 eV off (root mean square), and 0.31 eV too high on average. The difference between two contacts or terminations was 0.66 eV off, which ties with the 0.67 eV of predicting none. Compounds and interface energies are unchecked. That comparison came before terminated faces were made to keep their order, and a rerun of most of those cases was no better. The calculated gap is 5.30 eV, against a measured 5.47 (as quoted by Baumann and Nemanich, Journal of Applied Physics 83, 2072, 1998). So these values are this method's, and aren't known to be a real contact's.", "properties": {}}, "notes": ["every interface is clean and at 0 K; the search lets the outer 3 to 4 Å of each crystal mix, which for a reactive metal can take up most or all of the contact, as that may be only 11 Å thick", "the search is short and can miss the lowest arrangement, and the barriers have no image lowering or band bending", "the k-mesh is shifted to leave out the zone's centre, so states at a band's very edge aren't sampled; a negative barrier means that the Fermi level lies in the band, and its size is rough", "VASP supplied the band edges' small steps from the k-mesh to the true extrema, and the spin–orbit shift", "each face has one terminating atom for each of its outer atoms, and the search favoured arrangements that keep that layer on it under the contact"], "electron_barrier_eV": 3.88, "hole_barrier_eV": 1.42, "hse06_band_gap_eV": 5.3, "interface_energy_J_per_m2": 0.65, "interface_energy_with_no_reservoir_J_per_m2": 0.65, "values_are": "means over the cells", "cells_without_a_result": 0, "barrier_standard_error_eV": 0.09, "barrier_standard_error_is": "from these cells' scatter", "chemical_potentials_against_the_elements_eV": {"C": 0.0, "Li": 0.0}, "cells": [{"contact_face": "(100)", "contact_strains_percent": [2.4, 2.4], "area_angstrom2": 25.4, "formula": "C88H8Li16", "electron_barrier_eV": 3.9, "hole_barrier_eV": 1.4, "interface_energy_J_per_m2": 0.62, "k_mesh": [6, 6, 1], "largest_force_eV_per_angstrom": 0.295, "relaxation_settled": true, "thickest_mixed_layer_angstrom": 0.0, "contact_atoms": 16, "contact_atoms_over_3.6_angstrom_from_the_semiconductors": 16, "structure_from_the_learned_potential": {"lattice_angstrom": [[5.035, 0.0, 0.0], [0.0, 5.035, 0.0], [-0.817, 2.351, 38.287]], "species": ["Li", "Li", "Li", "Li", "H", "H", "H", "H", "C", "C", "C", "C", "C", "C", "C", "C", "C", "C", "C", "C", "C", "C", "C", "C", "C", "C", "C", "C", "C", "C", "C", "C", "C", "C", "C", "C", "C", "C", "C", "C", "C", "C", "C", "C", "C", "C", "C", "C", "C", "C", "C", "C", "C", "C", "C", "C", "C", "C", "C", "C", "C", "C", "C", "C", "C", "C", "C", "C", "C", "C", "C", "C", "C", "C", "C", "C", "C", "C", "C", "C", "C", "C", "C", "C", "C", "C", "C", "C", "C", "C", "C", "C", "C", "C", "C", "C", "H", "H", "H", "H", "Li", "Li", "Li", "Li", "Li", "Li", "Li", "Li", "Li", "Li", "Li", "Li"], "cartesian_positions_angstrom": [[2.165, 1.284, -15.516], [4.682, 3.806, -15.516], [2.17, 3.803, -13.74], [4.688, 1.281, -13.742], [5.052, 3.767, -10.728], [2.525, 1.286, -10.722], [2.518, 3.774, -10.722], [5.037, 1.277, -10.718], [5.041, 3.334, -9.722], [2.525, 1.718, -9.716], [5.04, 1.716, -9.715], [2.526, 3.331, -9.721], [3.782, 3.691, -8.908], [1.267, 1.36, -8.911], [3.783, 1.36, -8.907], [1.267, 3.692, -8.915], [1.264, 0.009, -8.098], [3.781, 0.006, -8.095], [3.785, 2.527, -7.917], [1.269, 2.527, -7.92], [5.042, 0.005, -7.171], [2.521, 0.003, -7.169], [2.527, 2.525, -7.061], [5.044, 2.523, -7.062], [5.042, 1.246, -6.226], [0.003, 3.801, -6.225], [2.517, 1.248, -6.229], [2.521, 3.799, -6.224], [3.778, 1.249, -5.344], [3.78, 3.794, -5.338], [1.263, 1.246, -5.339], [1.262, 3.796, -5.335], [1.258, 2.518, -4.454], [3.777, 2.521, -4.456], [3.776, 0.005, -4.444], [1.259, 0.006, -4.44], [2.518, 2.518, -3.561], [2.518, 0.0, -3.561], [0.0, 2.518, -3.561], [0.0, 0.0, -3.561], [2.518, 3.777, -2.67], [2.518, 1.259, -2.67], [0.0, 3.777, -2.67], [0.0, 1.259, -2.67], [3.777, 1.259, -1.78], [3.777, 3.777, -1.78], [1.259, 1.259, -1.78], [1.259, 3.777, -1.78], [3.777, 2.518, -0.89], [3.777, 5.036, -0.89], [1.259, 2.518, -0.89], [1.259, 5.036, -0.89], [0.0, 0.0, 0.0], [0.0, 2.518, 0.0], [2.518, 0.0, 0.0], [2.518, 2.518, 0.0], [0.0, 1.259, 0.89], [0.0, 3.777, 0.89], [2.518, 1.259, 0.89], [2.518, 3.777, 0.89], [1.259, 3.777, 1.78], [1.259, 1.259, 1.78], [3.777, 3.777, 1.78], [3.777, 1.259, 1.78], [1.259, 0.0, 2.67], [1.259, 2.518, 2.67], [3.777, 0.0, 2.67], [3.777, 2.518, 2.67], [2.518, 2.518, 3.561], [2.518, 0.0, 3.561], [5.036, 2.518, 3.561], [5.036, 0.0, 3.561], [2.516, 3.79, 4.45], [5.034, 3.79, 4.45], [5.034, 1.245, 4.456], [2.523, 1.246, 4.448], [1.264, 1.245, 5.338], [3.775, 3.795, 5.341], [1.257, 3.785, 5.342], [3.775, 1.247, 5.345], [3.765, 2.522, 6.18], [1.252, 2.512, 6.178], [3.768, 0.002, 6.283], [1.256, 5.034, 6.281], [-0.007, 2.521, 7.024], [2.507, 2.526, 7.029], [2.514, 0.006, 7.21], [-0.008, 0.003, 7.203], [2.514, 3.689, 8.019], [2.515, 1.36, 8.016], [-0.008, 1.358, 8.016], [-0.012, 3.686, 8.014], [3.771, 1.716, 8.828], [1.253, 1.715, 8.825], [1.25, 3.333, 8.82], [3.768, 3.333, 8.829], [3.767, 1.273, 9.831], [1.255, 3.767, 9.827], [3.767, 3.767, 9.834], [1.246, 1.282, 9.831], [1.316, 3.669, 12.685], [3.834, 1.144, 12.69], [1.317, 1.143, 14.463], [3.835, 3.666, 14.463], [1.32, 3.655, 16.078], [3.837, 1.143, 16.078], [1.326, 1.132, 17.769], [3.844, 3.655, 17.769], [1.333, 3.644, 19.455], [3.851, 1.132, 19.455], [1.341, 1.121, 21.143], [3.859, 3.644, 21.142]]}, "structure_relaxed_in_r2scan": {"lattice_angstrom": [[5.035, 0.0, 0.0], [0.0, 5.035, 0.0], [-0.832, 2.359, 38.306]], "species": ["Li", "Li", "Li", "Li", "H", "H", "H", "H", "C", "C", "C", "C", "C", "C", "C", "C", "C", "C", "C", "C", "C", "C", "C", "C", "C", "C", "C", "C", "C", "C", "C", "C", "C", "C", "C", "C", "C", "C", "C", "C", "C", "C", "C", "C", "C", "C", "C", "C", "C", "C", "C", "C", "C", "C", "C", "C", "C", "C", "C", "C", "C", "C", "C", "C", "C", "C", "C", "C", "C", "C", "C", "C", "C", "C", "C", "C", "C", "C", "C", "C", "C", "C", "C", "C", "C", "C", "C", "C", "C", "C", "C", "C", "C", "C", "C", "C", "H", "H", "H", "H", "Li", "Li", "Li", "Li", "Li", "Li", "Li", "Li", "Li", "Li", "Li", "Li"], "cartesian_positions_angstrom": [[2.168, 1.277, -15.511], [4.686, 3.815, -15.511], [2.169, 3.801, -13.773], [4.687, 1.29, -13.773], [5.034, 3.748, -10.731], [2.517, 1.291, -10.723], [2.521, 3.764, -10.735], [5.034, 1.278, -10.731], [5.035, 3.326, -9.721], [2.518, 1.713, -9.714], [5.035, 1.706, -9.723], [2.518, 3.332, -9.728], [3.774, 3.689, -8.915], [1.257, 1.349, -8.91], [3.778, 1.349, -8.91], [1.261, 3.688, -8.915], [1.258, -0.001, -8.104], [3.775, 0.0, -8.105], [3.778, 2.521, -7.919], [1.262, 2.521, -7.919], [5.034, 0.003, -7.179], [2.517, 0.002, -7.178], [2.519, 2.52, -7.066], [5.038, 2.517, -7.067], [5.035, 1.245, -6.227], [0.0, 3.792, -6.232], [2.519, 1.247, -6.23], [2.519, 3.792, -6.229], [3.776, 1.245, -5.34], [3.778, 3.793, -5.341], [1.26, 1.245, -5.341], [1.258, 3.792, -5.342], [1.259, 2.519, -4.459], [3.777, 2.519, -4.458], [3.776, 0.002, -4.446], [1.259, 0.0, -4.447], [2.518, 2.518, -3.561], [2.518, 0.0, -3.561], [0.0, 2.518, -3.561], [0.0, 0.0, -3.561], [2.518, 3.777, -2.67], [2.518, 1.259, -2.67], [0.0, 3.777, -2.67], [0.0, 1.259, -2.67], [3.777, 1.259, -1.78], [3.777, 3.777, -1.78], [1.259, 1.259, -1.78], [1.259, 3.777, -1.78], [3.777, 2.518, -0.89], [3.777, 5.036, -0.89], [1.259, 2.518, -0.89], [1.259, 5.036, -0.89], [0.0, 0.0, 0.0], [0.0, 2.518, 0.0], [2.518, 0.0, 0.0], [2.518, 2.518, 0.0], [0.0, 1.259, 0.89], [0.0, 3.777, 0.89], [2.518, 1.259, 0.89], [2.518, 3.777, 0.89], [1.259, 3.777, 1.78], [1.259, 1.259, 1.78], [3.777, 3.777, 1.78], [3.777, 1.259, 1.78], [1.259, 0.0, 2.67], [1.259, 2.518, 2.67], [3.777, 0.0, 2.67], [3.777, 2.518, 2.67], [2.518, 2.518, 3.561], [2.518, 0.0, 3.561], [5.036, 2.518, 3.561], [5.036, 0.0, 3.561], [2.519, 3.79, 4.451], [5.037, 3.79, 4.449], [5.037, 1.245, 4.452], [2.519, 1.245, 4.453], [1.26, 1.245, 5.343], [3.778, 3.788, 5.34], [1.26, 3.788, 5.342], [3.778, 1.247, 5.343], [3.774, 2.518, 6.179], [1.258, 2.517, 6.18], [3.778, -0.001, 6.288], [1.264, 5.034, 6.29], [-0.002, 2.516, 7.026], [2.517, 2.517, 7.03], [2.522, -0.002, 7.217], [0.003, -0.002, 7.214], [2.521, 3.686, 8.023], [2.52, 1.347, 8.021], [0.002, 1.348, 8.022], [0.001, 3.684, 8.022], [3.778, 1.705, 8.829], [1.262, 1.709, 8.831], [1.262, 3.329, 8.829], [3.779, 3.323, 8.829], [3.777, 1.273, 9.836], [1.262, 3.755, 9.839], [3.781, 3.749, 9.837], [1.258, 1.286, 9.841], [1.32, 3.655, 12.768], [3.838, 1.147, 12.771], [1.322, 1.13, 14.496], [3.84, 3.67, 14.496], [1.324, 3.645, 16.174], [3.843, 1.149, 16.175], [1.328, 1.122, 17.842], [3.846, 3.665, 17.843], [1.331, 3.638, 19.43], [3.849, 1.145, 19.431], [1.335, 1.119, 21.104], [3.852, 3.658, 21.104]]}}, {"contact_face": "(110)", "contact_strains_percent": [2.4, -3.4], "area_angstrom2": 25.4, "formula": "C88H8Li18", "electron_barrier_eV": 4.02, "hole_barrier_eV": 1.28, "interface_energy_J_per_m2": 0.64, "k_mesh": [6, 6, 1], "largest_force_eV_per_angstrom": 0.326, "relaxation_settled": true, "thickest_mixed_layer_angstrom": 0.0, "contact_atoms": 18, "contact_atoms_over_3.6_angstrom_from_the_semiconductors": 18, "structure_from_the_learned_potential": {"lattice_angstrom": [[-5.035, 0.0, 0.0], [-2.518, -5.035, 0.0], [1.559, 2.385, 38.917]], "species": ["Li", "Li", "Li", "Li", "Li", "Li", "H", "H", "H", "H", "C", "C", "C", "C", "C", "C", "C", "C", "C", "C", "C", "C", "C", "C", "C", "C", "C", "C", "C", "C", "C", "C", "C", "C", "C", "C", "C", "C", "C", "C", "C", "C", "C", "C", "C", "C", "C", "C", "C", "C", "C", "C", "C", "C", "C", "C", "C", "C", "C", "C", "C", "C", "C", "C", "C", "C", "C", "C", "C", "C", "C", "C", "C", "C", "C", "C", "C", "C", "C", "C", "C", "C", "C", "C", "C", "C", "C", "C", "C", "C", "C", "C", "C", "C", "C", "C", "C", "C", "H", "H", "H", "H", "Li", "Li", "Li", "Li", "Li", "Li", "Li", "Li", "Li", "Li", "Li", "Li"], "cartesian_positions_angstrom": [[-4.27, -3.242, -16.174], [-1.755, -1.553, -16.177], [-6.791, -4.924, -16.177], [-6.311, -3.228, -13.776], [-3.791, -4.917, -13.748], [-3.792, -1.563, -13.75], [-2.508, -1.248, -10.72], [-5.034, -3.789, -10.724], [-2.517, -3.788, -10.722], [-5.039, -1.252, -10.713], [-2.514, -0.808, -9.717], [-5.032, -4.228, -9.718], [-2.514, -4.226, -9.716], [-5.031, -0.808, -9.711], [-1.256, -1.165, -8.91], [-6.289, -3.871, -8.909], [-3.774, -3.868, -8.907], [-3.77, -1.165, -8.904], [-1.255, -2.52, -8.1], [-3.771, -2.517, -8.095], [-3.777, -5.036, -7.916], [-3.777, 0.004, -7.914], [-2.514, -2.518, -7.17], [-5.029, -2.52, -7.171], [-5.037, -5.033, -7.064], [-5.036, 0.001, -7.063], [-2.518, -1.272, -6.229], [-2.518, -3.762, -6.225], [-5.037, -3.762, -6.224], [-5.036, -1.273, -6.23], [-3.778, -1.275, -5.341], [-3.777, -3.764, -5.338], [-6.295, -3.764, -5.336], [-1.258, -1.272, -5.342], [-3.778, -0.003, -4.453], [-3.776, -5.037, -4.455], [-1.258, -2.517, -4.444], [-3.777, -2.519, -4.445], [-2.518, -5.036, -3.561], [-5.036, -5.036, -3.561], [-5.036, -2.518, -3.561], [-2.518, -2.518, -3.561], [-2.518, -3.777, -2.67], [-5.036, -3.777, -2.67], [-5.036, -1.259, -2.67], [-2.518, -1.259, -2.67], [-3.777, -1.259, -1.78], [-1.259, -1.259, -1.78], [-3.777, -3.777, -1.78], [-6.294, -3.777, -1.78], [-6.294, -5.036, -0.89], [-3.777, -5.036, -0.89], [-3.777, -2.518, -0.89], [-1.259, -2.518, -0.89], [-2.518, -2.518, 0.0], [-5.036, -2.518, 0.0], [-2.518, -5.036, 0.0], [-2.518, 0.0, 0.0], [-2.518, -1.259, 0.89], [-5.036, -1.259, 0.89], [-2.518, -3.777, 0.89], [-5.036, -3.777, 0.89], [-6.294, -3.777, 1.78], [-3.777, -3.777, 1.78], [-3.777, -1.259, 1.78], [-1.259, -1.259, 1.78], [-1.259, -2.518, 2.67], [-3.777, -2.518, 2.67], [-3.777, 0.0, 2.67], [-1.259, 0.0, 2.67], [-5.036, -5.036, 3.561], [-2.518, -5.036, 3.561], [-2.518, -2.518, 3.561], [-5.036, -2.518, 3.561], [-5.036, -3.79, 4.448], [-2.518, -3.79, 4.449], [-5.034, -1.245, 4.448], [-2.521, -1.246, 4.448], [-3.777, -3.789, 5.338], [-1.26, -1.244, 5.334], [-3.778, -1.245, 5.337], [-6.295, -3.792, 5.337], [-3.776, -2.517, 6.178], [-1.259, -2.519, 6.173], [-3.78, -5.035, 6.279], [-3.775, -0.001, 6.279], [-2.516, -2.521, 7.028], [-5.036, -2.518, 7.024], [-2.518, -0.002, 7.206], [-5.036, -0.003, 7.2], [-2.521, -3.689, 8.012], [-5.037, -1.353, 8.012], [-2.516, -1.354, 8.014], [-5.034, -3.682, 8.013], [-3.778, -1.71, 8.817], [-6.297, -3.328, 8.816], [-3.776, -3.323, 8.817], [-1.257, -1.713, 8.819], [-3.784, -1.274, 9.823], [-6.296, -3.768, 9.82], [-3.777, -3.756, 9.825], [-1.258, -1.279, 9.826], [-2.528, -4.193, 12.843], [-5.045, -2.506, 12.837], [-2.528, -0.819, 12.852], [-2.974, -2.516, 15.257], [-0.455, -0.838, 15.255], [-5.491, -4.186, 15.258], [-3.409, -4.205, 17.737], [-3.409, -0.845, 17.732], [-5.928, -2.521, 17.744], [-0.769, -0.854, 20.258], [-3.288, -2.532, 20.242], [-5.806, -4.215, 20.244]]}, "structure_relaxed_in_r2scan": {"lattice_angstrom": [[-5.035, 0.0, 0.0], [-2.518, -5.035, 0.0], [1.47, 2.395, 38.968]], "species": ["Li", "Li", "Li", "Li", "Li", "Li", "H", "H", "H", "H", "C", "C", "C", "C", "C", "C", "C", "C", "C", "C", "C", "C", "C", "C", "C", "C", "C", "C", "C", "C", "C", "C", "C", "C", "C", "C", "C", "C", "C", "C", "C", "C", "C", "C", "C", "C", "C", "C", "C", "C", "C", "C", "C", "C", "C", "C", "C", "C", "C", "C", "C", "C", "C", "C", "C", "C", "C", "C", "C", "C", "C", "C", "C", "C", "C", "C", "C", "C", "C", "C", "C", "C", "C", "C", "C", "C", "C", "C", "C", "C", "C", "C", "C", "C", "C", "C", "C", "C", "H", "H", "H", "H", "Li", "Li", "Li", "Li", "Li", "Li", "Li", "Li", "Li", "Li", "Li", "Li"], "cartesian_positions_angstrom": [[-4.282, -3.254, -16.212], [-1.764, -1.553, -16.213], [-6.806, -4.919, -16.218], [-6.328, -3.221, -13.864], [-3.811, -4.899, -13.818], [-3.811, -1.546, -13.874], [-2.516, -1.232, -10.733], [-5.032, -3.8, -10.738], [-2.516, -3.796, -10.734], [-5.033, -1.228, -10.725], [-2.516, -0.81, -9.722], [-5.035, -4.223, -9.728], [-2.517, -4.221, -9.725], [-5.035, -0.808, -9.713], [-1.26, -1.174, -8.912], [-6.292, -3.866, -8.918], [-3.777, -3.871, -8.918], [-3.773, -1.17, -8.912], [-1.257, -2.521, -8.107], [-3.775, -2.522, -8.113], [-3.775, -5.038, -7.923], [-3.776, 0.001, -7.923], [-2.517, -2.517, -7.181], [-5.033, -2.52, -7.182], [-5.034, -5.038, -7.072], [-5.034, -0.001, -7.071], [-2.517, -1.274, -6.232], [-2.517, -3.762, -6.234], [-5.037, -3.765, -6.234], [-5.037, -1.276, -6.234], [-3.777, -1.276, -5.345], [-3.777, -3.762, -5.345], [-6.295, -3.765, -5.343], [-1.259, -1.274, -5.342], [-3.776, -0.004, -4.457], [-3.777, -5.035, -4.457], [-1.259, -2.52, -4.448], [-3.777, -2.519, -4.447], [-2.518, -5.036, -3.561], [-5.036, -5.036, -3.561], [-5.036, -2.518, -3.561], [-2.518, -2.518, -3.561], [-2.518, -3.777, -2.67], [-5.036, -3.777, -2.67], [-5.036, -1.259, -2.67], [-2.518, -1.259, -2.67], [-3.777, -1.259, -1.78], [-1.259, -1.259, -1.78], [-3.777, -3.777, -1.78], [-6.294, -3.777, -1.78], [-6.294, -5.036, -0.89], [-3.777, -5.036, -0.89], [-3.777, -2.518, -0.89], [-1.259, -2.518, -0.89], [-2.518, -2.518, 0.0], [-5.036, -2.518, 0.0], [-2.518, -5.036, 0.0], [-2.518, 0.0, 0.0], [-2.518, -1.259, 0.89], [-5.036, -1.259, 0.89], [-2.518, -3.777, 0.89], [-5.036, -3.777, 0.89], [-6.294, -3.777, 1.78], [-3.777, -3.777, 1.78], [-3.777, -1.259, 1.78], [-1.259, -1.259, 1.78], [-1.259, -2.518, 2.67], [-3.777, -2.518, 2.67], [-3.777, 0.0, 2.67], [-1.259, 0.0, 2.67], [-5.036, -5.036, 3.561], [-2.518, -5.036, 3.561], [-2.518, -2.518, 3.561], [-5.036, -2.518, 3.561], [-5.034, -3.791, 4.452], [-2.518, -3.79, 4.453], [-5.035, -1.245, 4.452], [-2.517, -1.245, 4.453], [-3.776, -3.79, 5.344], [-1.258, -1.244, 5.343], [-3.776, -1.246, 5.343], [-6.294, -3.788, 5.341], [-3.776, -2.518, 6.182], [-1.26, -2.516, 6.181], [-3.778, -5.035, 6.292], [-3.775, 0.001, 6.29], [-2.518, -2.518, 7.036], [-5.036, -2.515, 7.034], [-2.518, 0.001, 7.222], [-5.034, -0.002, 7.217], [-2.515, -3.692, 8.025], [-5.034, -1.346, 8.028], [-2.518, -1.347, 8.028], [-5.038, -3.687, 8.025], [-3.776, -1.707, 8.836], [-6.295, -3.324, 8.833], [-3.775, -3.331, 8.83], [-1.258, -1.701, 8.837], [-3.774, -1.281, 9.845], [-6.294, -3.746, 9.843], [-3.776, -3.758, 9.839], [-1.256, -1.274, 9.846], [-2.54, -4.178, 12.941], [-5.058, -2.497, 12.905], [-2.54, -0.818, 12.941], [-2.993, -2.52, 15.295], [-0.472, -0.849, 15.289], [-5.507, -4.19, 15.289], [-3.366, -4.213, 17.771], [-3.366, -0.849, 17.771], [-5.883, -2.532, 17.779], [-0.736, -0.85, 20.274], [-3.254, -2.531, 20.266], [-5.771, -4.214, 20.281]]}}, {"contact_face": "(310)", "contact_strains_percent": [2.4, -2.8], "area_angstrom2": 38.0, "formula": "C120H12Li22", "electron_barrier_eV": 3.72, "hole_barrier_eV": 1.58, "interface_energy_J_per_m2": 0.68, "k_mesh": [6, 4, 1], "largest_force_eV_per_angstrom": 0.286, "relaxation_settled": true, "thickest_mixed_layer_angstrom": 0.0, "contact_atoms": 22, "contact_atoms_over_3.6_angstrom_from_the_semiconductors": 21, "structure_from_the_learned_potential": {"lattice_angstrom": [[2.518, 5.035, 0.0], [-5.035, 5.035, 0.0], [-1.093, 1.216, 35.039]], "species": ["Li", "Li", "Li", "Li", "Li", "Li", "H", "H", "H", "H", "H", "H", "C", "C", "C", "C", "C", "C", "C", "C", "C", "C", "C", "C", "C", "C", "C", "C", "C", "C", "C", "C", "C", "C", "C", "C", "C", "C", "C", "C", "C", "C", "C", "C", "C", "C", "C", "C", "C", "C", "C", "C", "C", "C", "C", "C", "C", "C", "C", "C", "C", "C", "C", "C", "C", "C", "C", "C", "C", "C", "C", "C", "C", "C", "C", "C", "C", "C", "C", "C", "C", "C", "C", "C", "C", "C", "C", "C", "C", "C", "C", "C", "C", "C", "C", "C", "C", "C", "C", "C", "C", "C", "C", "C", "C", "C", "C", "C", "C", "C", "C", "C", "C", "C", "C", "C", "C", "C", "C", "C", "C", "C", "C", "C", "C", "C", "C", "C", "C", "C", "C", "C", "H", "H", "H", "H", "H", "H", "Li", "Li", "Li", "Li", "Li", "Li", "Li", "Li", "Li", "Li", "Li", "Li", "Li", "Li", "Li", "Li"], "cartesian_positions_angstrom": [[-0.035, 0.789, -13.915], [-2.571, 3.33, -13.91], [0.234, 3.589, -12.628], [-2.285, 6.12, -12.606], [0.683, 6.544, -11.642], [-1.837, 9.074, -11.593], [-1.267, 5.007, -8.95], [-1.247, 2.526, -8.946], [1.262, 2.539, -8.947], [-3.772, 5.029, -8.942], [1.253, 5.021, -8.945], [-1.252, 7.556, -8.938], [-1.259, 4.578, -7.941], [-1.263, 2.961, -7.94], [-3.775, 4.58, -7.942], [1.26, 2.967, -7.938], [-1.26, 8.0, -7.935], [1.256, 4.582, -7.94], [-0.002, 4.943, -7.132], [-2.519, 4.941, -7.132], [-2.516, 9.978, -7.133], [-2.518, 2.609, -7.128], [-2.52, 7.642, -7.129], [-0.002, 2.609, -7.134], [-0.002, 1.26, -6.313], [-2.521, 6.29, -6.314], [-0.004, 6.291, -6.317], [0.001, 3.777, -6.146], [-2.518, 3.776, -6.142], [-2.514, 8.811, -6.144], [1.251, 6.298, -5.387], [-1.263, 6.294, -5.389], [-3.779, 6.292, -5.383], [1.261, 3.773, -5.296], [-1.256, 3.777, -5.294], [-1.258, 8.813, -5.289], [-1.258, 2.511, -4.449], [-3.778, 7.545, -4.447], [-1.257, 7.542, -4.45], [-3.776, 5.043, -4.444], [1.258, 5.043, -4.453], [-1.258, 5.046, -4.451], [0.0, 0.0, -3.561], [0.0, 2.518, -3.561], [0.0, 5.036, -3.561], [0.0, 7.553, -3.561], [-2.518, 5.036, -3.561], [-2.518, 7.553, -3.561], [0.0, 1.259, -2.67], [0.0, 3.777, -2.67], [0.0, 6.294, -2.67], [-2.518, 3.777, -2.67], [-2.518, 6.294, -2.67], [-2.518, 8.812, -2.67], [-1.259, 8.812, -1.78], [-3.777, 6.294, -1.78], [1.259, 3.777, -1.78], [-1.259, 1.259, -1.78], [-1.259, 3.777, -1.78], [-1.259, 6.294, -1.78], [-3.777, 5.036, -0.89], [-3.777, 7.553, -0.89], [1.259, 5.036, -0.89], [-1.259, 2.518, -0.89], [-1.259, 5.036, -0.89], [-1.259, 7.553, -0.89], [0.0, 7.553, 0.0], [-2.518, 5.036, 0.0], [-2.518, 7.553, 0.0], [0.0, 0.0, 0.0], [0.0, 2.518, 0.0], [0.0, 5.036, 0.0], [-2.518, 3.777, 0.89], [-2.518, 6.294, 0.89], [-2.518, 8.812, 0.89], [0.0, 1.259, 0.89], [0.0, 3.777, 0.89], [0.0, 6.294, 0.89], [-1.259, 1.259, 1.78], [-1.259, 3.777, 1.78], [-1.259, 6.294, 1.78], [-1.259, 8.812, 1.78], [-3.777, 6.294, 1.78], [1.259, 3.777, 1.78], [-1.259, 2.518, 2.67], [-1.259, 5.036, 2.67], [-1.259, 7.553, 2.67], [-3.777, 5.036, 2.67], [-3.777, 7.553, 2.67], [1.259, 5.036, 2.67], [0.0, 0.0, 3.561], [0.0, 2.518, 3.561], [0.0, 5.036, 3.561], [-2.518, 2.518, 3.561], [-2.518, 5.036, 3.561], [-2.518, 7.553, 3.561], [-2.524, 8.799, 4.452], [-2.521, 6.308, 4.451], [-0.002, 1.272, 4.447], [-2.515, 3.764, 4.454], [-0.008, 6.307, 4.45], [-0.003, 3.764, 4.444], [-1.262, 8.796, 5.338], [-1.254, 3.763, 5.34], [-1.264, 6.309, 5.342], [-1.262, 1.275, 5.332], [-3.78, 6.312, 5.34], [1.251, 3.764, 5.337], [-3.782, 5.035, 6.178], [-1.26, 5.034, 6.177], [1.253, 5.039, 6.173], [-1.259, 7.552, 6.286], [-3.781, 7.558, 6.284], [-1.261, 2.517, 6.28], [-0.004, 5.036, 7.029], [-2.521, 5.039, 7.025], [-5.044, 5.038, 7.029], [-0.004, 2.522, 7.21], [0.001, 7.553, 7.208], [-2.52, 7.553, 7.209], [-2.518, 3.872, 8.013], [-0.005, 3.875, 8.02], [-2.522, 8.907, 8.015], [-2.519, 6.2, 8.017], [-0.006, 1.17, 8.018], [-0.003, 6.201, 8.015], [-1.261, 5.842, 8.824], [-3.778, 4.229, 8.819], [1.255, 4.233, 8.823], [-1.263, 4.226, 8.829], [-3.782, 5.846, 8.823], [1.253, 5.848, 8.826], [1.255, 3.786, 9.826], [-1.26, 1.259, 9.828], [-1.262, 6.272, 9.833], [-3.778, 3.8, 9.828], [-1.263, 3.794, 9.836], [-3.786, 6.278, 9.83], [1.623, 4.82, 12.404], [-0.897, 7.344, 12.42], [-0.441, 2.737, 13.435], [-2.958, 5.267, 13.447], [-0.159, 5.535, 14.717], [-2.686, 8.068, 14.72], [0.113, 0.781, 15.678], [-2.407, 3.29, 15.675], [0.331, 3.515, 16.85], [-2.18, 6.03, 16.842], [0.604, 6.292, 17.928], [-1.917, 8.812, 17.924], [-1.647, 4.041, 19.004], [0.878, 1.523, 18.991], [-1.42, 6.781, 20.18], [1.096, 4.254, 20.182]]}, "structure_relaxed_in_r2scan": {"lattice_angstrom": [[2.518, 5.035, 0.0], [-5.035, 5.035, 0.0], [-0.977, 1.314, 35.505]], "species": ["Li", "Li", "Li", "Li", "Li", "Li", "H", "H", "H", "H", "H", "H", "C", "C", "C", "C", "C", "C", "C", "C", "C", "C", "C", "C", "C", "C", "C", "C", "C", "C", "C", "C", "C", "C", "C", "C", "C", "C", "C", "C", "C", "C", "C", "C", "C", "C", "C", "C", "C", "C", "C", "C", "C", "C", "C", "C", "C", "C", "C", "C", "C", "C", "C", "C", "C", "C", "C", "C", "C", "C", "C", "C", "C", "C", "C", "C", "C", "C", "C", "C", "C", "C", "C", "C", "C", "C", "C", "C", "C", "C", "C", "C", "C", "C", "C", "C", "C", "C", "C", "C", "C", "C", "C", "C", "C", "C", "C", "C", "C", "C", "C", "C", "C", "C", "C", "C", "C", "C", "C", "C", "C", "C", "C", "C", "C", "C", "C", "C", "C", "C", "C", "C", "H", "H", "H", "H", "H", "H", "Li", "Li", "Li", "Li", "Li", "Li", "Li", "Li", "Li", "Li", "Li", "Li", "Li", "Li", "Li", "Li"], "cartesian_positions_angstrom": [[-0.09, 0.752, -13.954], [-2.632, 3.31, -13.942], [0.236, 3.606, -12.748], [-2.295, 6.152, -12.74], [0.638, 6.541, -11.642], [-1.871, 9.075, -11.568], [-1.253, 5.002, -8.961], [-1.264, 2.542, -8.954], [1.249, 2.532, -8.946], [-3.768, 5.022, -8.946], [1.259, 5.003, -8.952], [-1.259, 7.569, -8.951], [-1.259, 4.583, -7.95], [-1.255, 2.962, -7.943], [-3.772, 4.582, -7.942], [1.26, 2.963, -7.941], [-1.257, 7.998, -7.942], [1.263, 4.584, -7.939], [-0.001, 4.938, -7.135], [-2.513, 4.946, -7.134], [-2.513, 9.976, -7.132], [-2.516, 2.608, -7.131], [-2.515, 7.64, -7.132], [0.003, 2.598, -7.132], [0.003, 1.252, -6.317], [-2.518, 6.292, -6.319], [-0.004, 6.289, -6.325], [-0.001, 3.769, -6.143], [-2.516, 3.78, -6.14], [-2.518, 8.808, -6.14], [1.257, 6.296, -5.399], [-1.26, 6.294, -5.394], [-3.774, 6.294, -5.393], [1.258, 3.778, -5.294], [-1.257, 3.776, -5.292], [-1.258, 8.809, -5.294], [-1.259, 2.509, -4.45], [-3.778, 7.545, -4.451], [-1.258, 7.543, -4.449], [-3.777, 5.042, -4.451], [1.259, 5.046, -4.452], [-1.259, 5.043, -4.45], [0.0, 0.0, -3.561], [0.0, 2.518, -3.561], [0.0, 5.036, -3.561], [0.0, 7.553, -3.561], [-2.518, 5.036, -3.561], [-2.518, 7.553, -3.561], [0.0, 1.259, -2.67], [0.0, 3.777, -2.67], [0.0, 6.294, -2.67], [-2.518, 3.777, -2.67], [-2.518, 6.294, -2.67], [-2.518, 8.812, -2.67], [-1.259, 8.812, -1.78], [-3.777, 6.294, -1.78], [1.259, 3.777, -1.78], [-1.259, 1.259, -1.78], [-1.259, 3.777, -1.78], [-1.259, 6.294, -1.78], [-3.777, 5.036, -0.89], [-3.777, 7.553, -0.89], [1.259, 5.036, -0.89], [-1.259, 2.518, -0.89], [-1.259, 5.036, -0.89], [-1.259, 7.553, -0.89], [0.0, 7.553, 0.0], [-2.518, 5.036, 0.0], [-2.518, 7.553, 0.0], [0.0, 0.0, 0.0], [0.0, 2.518, 0.0], [0.0, 5.036, 0.0], [-2.518, 3.777, 0.89], [-2.518, 6.294, 0.89], [-2.518, 8.812, 0.89], [0.0, 1.259, 0.89], [0.0, 3.777, 0.89], [0.0, 6.294, 0.89], [-1.259, 1.259, 1.78], [-1.259, 3.777, 1.78], [-1.259, 6.294, 1.78], [-1.259, 8.812, 1.78], [-3.777, 6.294, 1.78], [1.259, 3.777, 1.78], [-1.259, 2.518, 2.67], [-1.259, 5.036, 2.67], [-1.259, 7.553, 2.67], [-3.777, 5.036, 2.67], [-3.777, 7.553, 2.67], [1.259, 5.036, 2.67], [0.0, 0.0, 3.561], [0.0, 2.518, 3.561], [0.0, 5.036, 3.561], [-2.518, 2.518, 3.561], [-2.518, 5.036, 3.561], [-2.518, 7.553, 3.561], [-2.522, 8.799, 4.454], [-2.523, 6.307, 4.452], [-0.006, 1.273, 4.453], [-2.52, 3.763, 4.453], [0.004, 6.308, 4.45], [-0.005, 3.763, 4.449], [-1.262, 8.801, 5.34], [-1.261, 3.764, 5.342], [-1.259, 6.309, 5.334], [-1.262, 1.274, 5.345], [-3.782, 6.307, 5.341], [1.252, 3.765, 5.339], [-3.782, 5.035, 6.18], [-1.26, 5.04, 6.177], [1.256, 5.036, 6.18], [-1.26, 7.552, 6.285], [-3.782, 7.555, 6.286], [-1.259, 2.519, 6.29], [-0.003, 5.037, 7.031], [-2.521, 5.034, 7.026], [-5.04, 5.039, 7.03], [-0.002, 2.514, 7.216], [-0.002, 7.56, 7.212], [-2.521, 7.553, 7.211], [-2.523, 3.871, 8.025], [-0.001, 3.865, 8.02], [-2.521, 8.903, 8.019], [-2.521, 6.203, 8.019], [-0.002, 1.168, 8.026], [0.0, 6.21, 8.02], [-1.26, 5.846, 8.825], [-3.784, 4.229, 8.83], [1.256, 4.225, 8.832], [-1.26, 4.228, 8.83], [-3.778, 5.847, 8.835], [1.256, 5.845, 8.833], [1.254, 3.787, 9.838], [-1.265, 1.243, 9.841], [-1.26, 6.266, 9.838], [-3.785, 3.808, 9.843], [-1.26, 3.808, 9.841], [-3.776, 6.27, 9.845], [1.621, 4.819, 12.296], [-0.88, 7.353, 12.385], [-0.47, 2.699, 13.422], [-3.001, 5.248, 13.427], [-0.172, 5.502, 14.63], [-2.714, 8.064, 14.638], [0.091, 0.774, 15.721], [-2.424, 3.269, 15.696], [0.33, 3.526, 16.925], [-2.174, 6.029, 16.889], [0.61, 6.316, 18.051], [-1.9, 8.814, 18.033], [-1.645, 4.059, 19.248], [0.887, 1.52, 19.217], [-1.37, 6.844, 20.409], [1.151, 4.3, 20.381]]}}], "run_times": ["structure search with the learned potential PET-MAD, 3 runs (112 to 154 atoms): 803 to 1,177 s each on 16 vCPUs (AMD EPYC).", "r²SCAN relaxation in our DFT code, 3 runs (112 to 154 atoms): 88 to 143 s each on 16 vCPUs (AMD EPYC).", "r²SCAN single point in our DFT code, 3 runs (112 to 154 atoms): 109 to 167 s each on 16 vCPUs (AMD EPYC)."]}